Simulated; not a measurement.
{"formula": "C9H23N3Si", "space_group": "P-1", "property": "Bader charges", "method": {"name": "r²SCAN+rVV10, with Bader's analysis of the density", "program": "our DFT code", "known_error": "In our tests on over 100 crystals, our DFT code's and VASP's mean charges of an element differed by 0.01 e in the median, and by about 0.3 e at most, in perchlorates, where our DFT code's match a calculation with all the electrons."}, "notes": ["Sites are numbered by element in the order of the structure's list, and are given only where an element's atoms differ by 0.05 e or more.", "A Bader charge is not an oxidation state: in a salt it's usually smaller, and in an alloy it also counts how the atoms share the space.", "Our own script averages the atoms' charges, and gives any maximum of the density on a bond between two like atoms of a non-metal or metalloid to those atoms.", "The remaining notes are on the crystal's structure and ground state.", "In a crystal of molecules, the gap in r²SCAN+rVV10 was typically 35 to 45% narrower than by G₀W₀ in our tests."], "values": {"mean_charges_e": {"N": -1.08, "H": 0.01, "Si": 2.9, "C": 0.0}, "charges_of_unlike_sites_e": {"H1": 0.04, "H2": -0.03, "H3": 0.01, "H4": 0.05, "H5": -0.02, "H6": -0.01, "H7": 0.02, "H8": 0.04, "H9": 0.01, "H10": 0.02, "H11": -0.01, "H12": 0.01, "H13": 0.05, "H14": -0.01, "H15": 0.01, "H16": 0.01, "H17": 0.01, "H18": 0.02, "H19": 0.03, "H20": 0.0, "H21": 0.02, "H22": 0.03, "H23": 0.03, "C1": 0.68, "C2": 0.33, "C3": 0.34, "C4": -0.78, "C5": 0.69, "C6": 0.01, "C7": -0.78, "C8": 0.33, "C9": -0.79}, "mean_basin_volumes_Å3": {"N": 10.8, "H": 7.0, "Si": 4.6, "C": 9.8}}, "structure": {"cell": {"a": 7.64, "b": 8.607, "c": 9.741, "alpha": 98.08, "beta": 111.11, "gamma": 93.84}, "sites": [["N", "2i", 0.0852, 0.4745, 0.2283], ["N", "2i", 0.1677, 0.7035, 0.1381], ["N", "2i", 0.3997, 0.6133, 0.3445], ["H", "2i", 0.0374, 0.203, 0.0232], ["H", "2i", 0.0304, 0.3101, 0.7565], ["H", "2i", 0.0169, 0.7248, 0.71], ["H", "2i", 0.1001, 0.4262, 0.9408], ["H", "2i", 0.0582, 0.9242, 0.1552], ["H", "2i", 0.1086, 0.5497, 0.6617], ["H", "2i", 0.119, 0.0682, 0.5895], ["H", "2i", 0.1878, 0.6456, 0.8521], ["H", "2i", 0.1925, 0.9014, 0.0395], ["H", "2i", 0.2046, 0.2561, 0.5706], ["H", "2i", 0.2064, 0.6049, 0.4488], ["H", "2i", 0.2413, 0.0838, 0.4682], ["H", "2i", 0.2978, 0.4228, 0.4168], ["H", "2i", 0.2891, 0.8233, 0.3614], ["H", "2i", 0.3028, 0.1074, 0.915], ["H", "2i", 0.3803, 0.463, 0.1436], ["H", "2i", 0.3712, 0.834, 0.7109], ["H", "2i", 0.3811, 0.1244, 0.2024], ["H", "2i", 0.4132, 0.3011, 0.939], ["H", "2i", 0.3943, 0.4287, 0.7478], ["H", "2i", 0.4509, 0.8468, -0.0113], ["H", "2i", 0.4931, 0.137, 0.3975], ["H", "2i", 0.4773, 0.5906, 0.6856], ["Si", "2i", 0.4597, 0.1183, 0.7345], ["C", "2i", 0.0192, 0.6126, 0.1656], ["C", "2i", 0.0648, 0.6155, 0.7474], ["C", "2i", 0.0918, 0.8386, 0.075], ["C", "2i", 0.2367, 0.1351, 0.5759], ["C", "2i", 0.2476, 0.5262, 0.3682], ["C", "2i", 0.3346, 0.7513, 0.2789], ["C", "2i", 0.4297, 0.1762, 0.9167], ["C", "2i", 0.4803, 0.5091, 0.2578], ["C", "2i", 0.4955, 0.9044, 0.71]], "relaxed_in": "r²SCAN+rVV10", "starting_structure": "a measured one from the Crystallography Open Database"}, "ground_state": {"method": "r²SCAN+rVV10", "program": "our DFT code", "energy_above_hull_meV_per_atom": 179, "magnetic_order": "none"}, "notes_on_the_results": {"notes": ["The basins leave out 2% of the cell, where the density is under 0.001 electrons per bohr³.", "The remaining notes are on the crystal's structure and ground state.", "Its volume ends 8% smaller than in the measured structure from which it began. The calculation leaves out thermal and zero-point expansion."]}, "run_times": {"this_property": ["Our DFT code, r²SCAN+rVV10 single point with Bader charges (72 atoms, 72 k-points): 30 s on 16 vCPUs (AMD EPYC)."]}}